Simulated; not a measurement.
{"formula": "Ta3O6N", "space_group": "Cm", "property": "surface energy and band edges", "of": {"face": "(2 0 -1)", "terminations": ["O, with Ta at 0.42 Å, O at 1.20 Å and O at 1.48 Å beneath it as cut", "O, with Ta at 0.31 Å, O at 1.17 Å and O at 1.43 Å beneath it as cut"]}, "method": {"name": "r²SCAN on a slab", "program": "dft"}, "notes": ["The cut isn't flat, but goes round some atoms.", "The cut breaks 11.6 Ta–O (2.23 to 2.29 Å) and 6.9 Ta–N (2.12 to 2.20 Å) bonds per nm², for the two new faces together.", "The slab's two sides differ, so its energy and stress are their means, and any pair of numbers is in the order of the terminations.", "The slab is bare and stoichiometric. A learned potential (PET-OMat) chose its cut.", "The values leave out spin–orbit coupling.", "The remaining notes are on the crystal's structure and ground state.", "The gap in r²SCAN is typically 20 to 30% too narrow, by our tests."], "caution": "Some of these results are doubtful; see the notes after them.", "values": {"mean_surface_energy_J_per_m2": null, "ionisation_energy_eV": null, "electron_affinity_eV": null}, "structure": {"cell": {"a": 20.724, "b": 3.855, "c": 11.924, "beta": 120}, "sites": [["Ta", "2a", 0, 0, 0], ["Ta", "2a", 0.0238, 0, 0.7457], ["Ta", "2a", 0.1027, 0, 0.3717], ["Ta", "2a", 0.2098, 0, 0.7411], ["Ta", "2a", 0.6284, 0, 0.0036], ["Ta", "2a", 0.7354, 0, 0.3705], ["Ta", "2a", 0.8113, 0, 0.0002], ["Ta", "2a", 0.8391, 0, 0.7391], ["Ta", "2a", 0.9199, 0, 0.373], ["O", "2a", 0.0184, 0, 0.3846], ["O", "2a", 0.0474, 0, 0.1844], ["O", "2a", 0.1269, 0, 0.7587], ["O", "2a", 0.1661, 0, 0.5629], ["O", "2a", 0.2104, 0, 0.37], ["O", "2a", 0.2946, 0, 0.9596], ["O", "2a", 0.3216, 0, 0.7477], ["O", "2a", 0.4187, 0, 0.3721], ["O", "2a", 0.5175, 0, 0.0019], ["O", "2a", 0.5477, 0, 0.7915], ["O", "2a", 0.6287, 0, 0.3742], ["O", "2a", 0.6715, 0, 0.1816], ["O", "2a", 0.7153, 0, 0.9959], ["O", "2a", 0.7904, 0, 0.559], ["O", "2a", 0.8199, 0, 0.3586], ["O", "2a", 0.8718, 0, 0.1776], ["O", "2a", 0.8957, 0, 0.9591], ["O", "2a", 0.9689, 0, 0.5671], ["N", "2a", 0.0923, 0, 0.969], ["N", "2a", 0.7481, 0, 0.7832], ["N", "2a", 0.9438, 0, 0.7915]], "relaxed_in": "r²SCAN", "starting_structure": "a calculated one from the Materials Project", "slab": {"atoms": 90, "thickness_A": 28.6, "surface_cell": {"a": 3.85, "b": 11.39, "gamma": 80.3}}}, "ground_state": {"method": "r²SCAN", "program": "dft", "energy_above_hull_meV_per_atom": 9, "magnetic_order": "none"}, "notes_on_the_results": {"notes": ["As cut, the slab has an electric field inside, from a polar cut or from charge that passes between its sides, and it wasn't relaxed. Another termination of this face needn't have one. Such a field tilts a slab's levels, and makes its energy depend on its thickness. So its figures are unreliable, and none is given as a value."], "on_the_method": {"known_error": "None applies, since it gives no value."}}, "run_times": {"this_property": ["The learned potential PET-OMat, first guess at the structure, which DFT may not use (30 atoms): 15 s on 4 vCPUs (AMD EPYC).", "The learned potential PET-OMat, screening and relaxations of candidate slabs, 8 runs: from 7 s (at most 128 atoms) to 13 min (at most 128 atoms, 12 faces) on 16 vCPUs, summing to 34 min.", "r²SCAN single point, 15 runs: from 35 s (60 atoms, 12 k-points, cell with vacuum) to 14 min (150 atoms, 30 k-points, cell with vacuum) on 16 vCPUs (Intel Xeon), summing to 69 min.", "r²SCAN single point (30 atoms, 36 k-points): 64 s on 4 vCPUs (Intel Xeon).", "r²SCAN single point (240 atoms, 30 k-points, cell with vacuum): 28 min on 32 vCPUs (Intel Xeon).", "r²SCAN single point, 3 runs (30 atoms): from 28 s (36 k-points) to 99 s (28 k-points) on 4 vCPUs, summing to 2.8 min.", "r²SCAN single point, 2 runs: 2.0 min (180 atoms, 4 k-points, cell with vacuum) and 2.4 min (30 atoms, 525 k-points) on 16 vCPUs.", "r²SCAN relaxation in a fixed cell (180 atoms, 2 k-points, cell with vacuum, 7 steps): 2.0 min on 16 vCPUs (AMD EPYC).", "r²SCAN relaxation in a fixed cell (270 atoms, 2 k-points, cell with vacuum, 9 steps): 3.0 min on 16 vCPUs (Intel Xeon).", "r²SCAN single point with band energies (270 atoms, 4 k-points, bands at 10 k-points, cell with vacuum): 9.0 min on 16 vCPUs (Intel Xeon).", "r²SCAN single point with band energies, 2 runs (30 atoms, 24 k-points, bands at 1 k-point): 33 to 40 s each on 4 vCPUs (Intel Xeon).", "HSE06 single point (30 atoms, 24 k-points): 46 s on 16 vCPUs (AMD EPYC).", "HSE06 single point (180 atoms, 2 k-points, cell with vacuum): 7.4 min on 16 vCPUs (Intel Xeon).", "Together these used 50 vCPU-hours.", "These runs were for 6 cuts of its faces together."]}}